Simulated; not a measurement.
{"formula": "V2O5", "space_group": "Pnma", "property": "point defect", "of": {"defect": "interstitial V"}, "method": {"name": "HSE06 supercell at one k-point, with the atoms held where r²SCAN+rVV10 left them after a search in PBEsol, and corrected for its size", "program": "VASP 6.6.1, with our DFT code for the band gap and the permittivities, and pydefect 0.10.1 for the correction", "known_error": "This sort of defect wasn't checked systematically, but donors' levels deeper than 0.1 eV were 0.3 eV from measured ones on average, and anion vacancies' 0.5 eV."}, "notes": ["Charges from +5 to +1 were calculated, in a supercell of 84 atoms whose images lie 9.8 Å apart. There, at one mean-value k-point, away from Γ, VASP relaxed 21 defect structures with PBEsol, and then, with r²SCAN+rVV10, the best at each charge that the defect held. A relaxation stops, often at its first step in the second functional, once it is predicted to gain under 4 meV more in the first or 8 meV in the second, and that gain is counted. One that runs out of steps may have up to 50 meV left. The size correction (after Kumagai and Oba) uses a static permittivity of 7 to 21 by axis.", "Only its likeliest places were calculated, so a lower one may have been missed. Only the nearest neighbours are listed, so longer bonds may be left out.", "In such a compound of V, HSE06's gap may be too wide as well as too narrow, and the levels' depths err with it.", "The remaining notes are on the crystal's structure and ground state.", "In our tests on thirteen oxides of pentavalent V, the gap in r²SCAN was from 13% narrower than the measured one to 30% wider, and more often wider."], "caution": "Some of these results are doubtful; see the notes after them.", "structure": {"cell": {"a": 9.897, "b": 3.555, "c": 9.849}, "sites": [["V", "4c", 0.0703, 0.25, 0.1064], ["V", "4c", 0.374, 0.25, 0.0168], ["O", "4c", 0.0711, 0.25, 0.5372], ["O", "4c", 0.2441, 0.25, 0.1437], ["O", "4c", 0.2882, 0.25, 0.8826], ["O", "4c", 0.4359, 0.25, 0.544], ["O", "4c", 0.4955, 0.25, 0.2523]], "relaxed_in": "r²SCAN+rVV10", "starting_structure": "a calculated one from the Materials Project"}, "values": {"host_band_gap_eV": 3.56, "stable_charges": [5, 4, 3, 1, 0], "further_charges_may_be_stable": true, "transition_levels": [{"charges": "+5/+4", "above_valence_band_eV": 1.33, "below_conduction_band_eV": 2.23}, {"charges": "+4/+3", "above_valence_band_eV": 1.68, "below_conduction_band_eV": 1.88}, {"charges": "+3/+1", "above_valence_band_eV": 2.73, "below_conduction_band_eV": 0.83}, {"charges": "+1/0", "above_valence_band_eV": null, "below_conduction_band_eV": null}]}, "ground_state": {"method": "r²SCAN+rVV10", "program": "our DFT code", "energy_above_hull_meV_per_atom": 26, "magnetic_order": "none"}, "notes_on_the_results": {"notes": ["VASP then ran HSE06 on five of the defect's structures and on the perfect cell, with the atoms held. Those are the states that were stable in r²SCAN or might become so, and the hybrid hasn't tested any other charge. The valence-band top is the perfect cell's highest level, moved by r²SCAN's step from its k-point to the true top, and the gap of 3.6 eV is HSE06's by our DFT code.", "As the Fermi level rises through the gap, the defect's charge goes from +5 to +4, then +3, then +1, then 0. (+5/+4) lies 1.33 eV above the valence-band top and 2.23 eV below the conduction-band bottom. (+4/+3) lies 1.68 eV above the valence-band top and 1.88 eV below the conduction-band bottom. (+3/+1) lies 2.73 eV above the valence-band top and 0.83 eV below the conduction-band bottom. It takes more than one electron at once, but there the charge +2 lies 0.02 eV higher, so near that a negative U isn't shown. (+1/0) isn't settled: at a charge of 0, a further electron may well be held like the one before it, but this method can't show by how much. It isn't known whether the defect can turn negative.", "Counting from the valence-band top, the study from r²SCAN+rVV10's energies, in the same gap, has (+5/+4) at 1.76 eV; (+4/+3) at 2.10 eV; (+3/+2) at 2.59 eV; (+2/+1) at 2.91 eV; (+1/0) not settled. Not all of that study's levels are settled.", "At a charge of +3, with two unpaired electrons and 79% of the atoms' spin on two V, it has 5 O at 1.65 to 2.01 Å. At a charge of +4, with one unpaired electron and 74% of the atoms' spin on one V, it has 5 O at 1.65 to 2.00 Å. At a charge of +1, with four unpaired electrons and 48% of the atoms' spin on two V, it has 6 O at 1.78 to 2.10 Å. At a charge of +5, it has 4 O at 1.66 to 1.96 Å.", "At a charge of +4, HSE06 leaves a force of 2.2 eV/Å, net of any in the perfect cell, on an atom, so that state might gain up to some tenths of an eV by relaxing.", "Where V has a partly filled d or f shell, its levels are less sure, since its structures and spins are r²SCAN's, and a hybrid too can misplace such a shell. At a charge of +5 the correction for the cell's size is 2.4 eV. It takes the charge as a point, and hasn't been tested here at so high a charge, so what rests on that state is less sure than usual.", "The remaining notes are on the crystal's structure and ground state.", "The crystal lies 26 meV per atom above another structure of this formula, one from our own calculations in space group P4/n."]}, "run_times": {"this_property": ["Our DFT code, r²SCAN single point (28 atoms, 32 k-points): 16 s on 4 vCPUs (AMD EPYC).", "Our DFT code, r²SCAN single point (28 atoms, 108 k-points): 9 s on 16 vCPUs (AMD EPYC).", "Our DFT code, r²SCAN single point with band energies, 3 runs (28 atoms, 32 k-points): from 8 s (bands at 30 k-points) to 13 s (bands at 67 k-points) on 16 vCPUs (AMD EPYC), summing to 29 s.", "Our DFT code, r²SCAN single point with band energies (28 atoms, 72 k-points, bands at 4 k-points): 19 s on 4 vCPUs (AMD EPYC).", "Our DFT code, HSE06 single point with band energies (28 atoms, 32 k-points, bands at 2 k-points): 3.0 min on 16 vCPUs (AMD EPYC).", "Our DFT code, r²SCAN DFPT Γ-point phonons, permittivity and Born charges with their ground state (28 atoms, 40 k-points, further k-points of its own for the field's response): 83 s on 16 vCPUs (AMD EPYC).", "pydefect, finite-size charge corrections, 33 runs: 2 to 3 s each on 4 vCPUs, summing to 78 s.", "Its runs, timed or not, include those on the perfect crystal, and the semilocal search for the defect's structures."]}}